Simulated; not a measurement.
{"formula": "C6H6FeN3O2S", "space_group": "P-1", "property": "effective masses", "method": {"name": "r²SCAN+rVV10 without spin–orbit coupling or phonons, as the bare bands' conductivity masses, averaged over each edge's carriers at 300 K", "program": "The DFT code and BoltzTraP2 26.3.1"}, "notes": ["A carrier's mass is the harmonic mean over directions.", "The distance to the next band is the least at one k-point, among the states within 0.1 eV of the edge.", "A density-of-states mass gives the effective density of states at 300 K, and can lie under the conductivity mass where a band isn't parabolic.", "Values are capped at 50 mₑ. A heavier mass is only rough, and the interpolation's noise can make it far too light.", "Coordinates of k are in the reciprocal axes of the conventional cell."], "caution": "The crystal's structure or ground state is in some doubt; see the notes after the results.", "structure": {"cell": {"a": 6.343, "b": 6.827, "c": 10.463, "alpha": 73.65, "beta": 86.89, "gamma": 71.43}, "sites": [["Fe", "2i", 0.1132, 0.4719, 0.3957], ["C", "2i", 0.2749, 0.0766, 0.6834], ["C", "2i", 0.2769, 0.7486, 0.0254], ["C", "2i", 0.3581, 0.8618, 0.8983], ["C", "2i", 0.3509, 0.0423, 0.2356], ["C", "2i", 0.4189, 0.1478, 0.1152], ["C", "2i", 0.4936, 0.0728, 0.6598], ["O", "2i", 0.0925, 0.503, 0.8391], ["O", "2i", 0.4387, 0.5811, 0.65], ["N", "2i", 0.0221, 0.5177, 0.7354], ["N", "2i", 0.2074, 0.9738, 0.7975], ["N", "2i", 0.3775, 0.4442, 0.3817], ["H", "2i", 0.1964, 0.6397, 0.0065], ["H", "2i", 0.1783, 0.0472, 0.2475], ["H", "2i", 0.1524, 0.863, 0.0681], ["H", "2i", 0.3013, 0.2368, 0.0317], ["H", "2i", 0.4135, 0.6571, 0.0988], ["H", "2i", 0.4576, 0.8444, 0.4351], ["S", "2i", 0.0491, 0.2188, 0.5605]], "relaxed_in": "r²SCAN+rVV10", "starting_structure": "a measured one from the Crystallography Open Database"}, "values": {"electron_mass_mₑ": "over 50", "electron_masses_by_direction_mₑ": {"at 2° from [1−10]": 21, "at 5° from the normal to the ab plane": "over 50", "at 6° from [110]": "over 50"}, "electron_density_of_states_mass_mₑ": 18, "effective_density_of_conduction_states_at_300_K_per_cm3": 1.8e+21, "conduction_bottom_at": "Γ", "distance_to_the_next_conduction_band_eV": 0.53, "hole_mass_mₑ": 7.1, "hole_masses_by_direction_mₑ": {"at 13° from [110]": 4.0, "at 28° from [1−10]": 8.1, "at 11° from [10−1]": 18}, "hole_density_of_states_mass_mₑ": 6.1, "effective_density_of_valence_states_at_300_K_per_cm3": 3.7e+20, "valence_top_at": "zone-boundary point k = (0.5, 0, −0.5)", "distance_to_the_next_valence_band_eV": 0.12}, "ground_state": {"method": "r²SCAN+rVV10", "program": "dft", "energy_above_hull_meV_per_atom": 400, "magnetic_order": "none"}, "notes_on_the_results": {"notes": ["Electrons, whose edge lies at Γ: 21.2 mₑ at 2° from [1−10], 170 at 5° from the normal to the ab plane and 240 at 6° from [110], with a harmonic mean of 53. Their density-of-states mass, with all bands and valleys, is 17.5 mₑ. At the edge's own wavevector, the next band lies 0.60 eV higher. Among the states within 0.1 eV of the edge, that vertical distance falls to about 0.53 eV.", "The remaining notes are on the crystal's structure and ground state.", "Its volume ends 5% smaller than in the measured structure from which it began. The calculation leaves out thermal and zero-point expansion.", "In our tests on crystals of molecules, so narrow a gap in r²SCAN+rVV10 was typically 40 to 50% narrower than HSE06's."], "on_the_method": {"known_error": "We have no test on crystals of molecules or on bands as narrow as its electrons' and holes', whose masses depend strongly on the functional, and whose real carriers often hop as small polarons."}}, "run_times": {"this_property": ["r²SCAN+rVV10 single point with band energies, 4 runs (38 atoms, 24 k-points): from 11 s (bands at 74 k-points) to 37 s (bands at 320 k-points) on 16 vCPUs (AMD EPYC), summing to 1.7 min.", "BoltzTraP2, band interpolation and Boltzmann transport (38 atoms, 4 bands, 336 irreducible k-points): 3 s on 4 vCPUs (AMD EPYC).", "Together these used 28 vCPU-minutes."]}}